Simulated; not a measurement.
{"formula": "Cu2ZnSnS4", "space_group": "I-42m", "property": "point defect", "of": {"defect": "Cu vacancy"}, "method": {"name": "HSE06 supercell at one k-point, with the atoms held where r²SCAN left them after a search in PBEsol, and corrected for its size", "program": "VASP 6.6.1, with our DFT code for the band gap and the permittivities, and pydefect 0.10.1 for the correction", "known_error": "This sort of defect wasn't checked systematically, but donors' levels deeper than 0.1 eV were 0.3 eV from measured ones on average, and anion vacancies' 0.5 eV."}, "notes": ["A shallow level's depth isn't the hybrid's own, since the model takes its mass and permittivity from the study in r²SCAN.", "The remaining notes are on the crystal's structure and ground state.", "r²SCAN puts Cu's and Ag's filled d levels too high, so such a compound's gap is typically 0.6 to 1.1 eV too narrow, and can close."], "caution": "Some of these results are doubtful; see the notes after them.", "structure": {"cell": {"a": 5.404, "c": 10.855}, "sites": [["Cu", "4d", 0, 0.5, 0.25], ["Zn", "2a", 0, 0, 0], ["Sn", "2b", 0, 0, 0.5], ["S", "8i", 0.2424, 0.2424, 0.1328]], "relaxed_in": "r²SCAN", "starting_structure": "a calculated one from the Materials Project"}, "values": {"host_band_gap_eV": 1.16, "stable_charges": [0, -1], "transition_levels": [{"charges": "0/-1", "above_valence_band_eV": 0.07, "below_conduction_band_eV": 1.08, "kind": "shallow acceptor"}]}, "ground_state": {"method": "r²SCAN", "program": "our DFT code", "energy_above_hull_meV_per_atom": 5, "magnetic_order": "none"}, "notes_on_the_results": {"notes": ["Charges from +1 to −1 were calculated, in a supercell of 48 atoms whose images lie 10.1 Å apart. There, at one mean-value k-point, away from Γ, VASP relaxed six defect structures with PBEsol, and then, with r²SCAN, the best at each charge that the defect held. A relaxation stops, often at its first step in the second functional, once it is predicted to gain under 4 meV more in the first or 8 meV in the second, and that gain is counted. One that runs out of steps may have up to 50 meV left. The size correction (after Kumagai and Oba) uses a static permittivity of 10.5 to 11.2 by axis, from our DFT code's perturbation theory with r²SCAN. That functional gives this crystal a direct gap of only 0.33 eV, so the permittivity is a rough one, from a coarse k-mesh that avoids the points of high symmetry.", "VASP then ran HSE06 on two of the defect's structures and on the perfect cell, with the atoms held. Those are the states that were stable in r²SCAN or might become so, and the hybrid hasn't tested any other charge. The valence-band top is the perfect cell's highest level, moved by r²SCAN's step from its k-point to the true top, and the gap of 1.2 eV is HSE06's by our DFT code. These values leave out spin–orbit coupling, which hardly changes the ground state's gap.", "As the Fermi level rises through the gap, the defect's charge goes from 0 to −1. (0/−1) is shallow: no deeper state of its hole was found, and a hydrogen-like model with a calculated band mass of 0.65 free-electron masses binds it by roughly 0.074 eV. No positive state was found to be stable in the gap.", "Counting from the valence-band top, the study from r²SCAN's energies, in the same gap, has (0/−1) shallow, about 0.074 eV from the valence-band top by a hydrogen-like model.", "At a charge of −1, its 4 nearest S (at first 2.30 Å away) move about 0.05 Å inwards.", "In HSE06 some of the charge is in a band at a charge of 0, so that state is left out.", "These further numbers aren't settled. A state at a charge of 0 isn't counted, since some of the charge is in a band. If it is counted, then by HSE06's own states, at 0 and −1, (0/−1) lies 0.02 eV above the valence-band top. The energy of so spread a hole depends on the cell. At its one k-point, the perfect crystal's highest filled level lies 0.30 eV below the valence-band top, and the hole gains up to 0.14 eV by exchange with itself.", "Another form of this crystal is 3 meV per atom lower, so this one may be unstable to a distortion that this supercell can't hold."]}, "run_times": {"this_property": ["Our DFT code, HSE06 single point with band energies (8 atoms, 5×5×5 k-mesh, bands at 1 k-point): 46 s on 16 vCPUs (AMD EPYC).", "Our DFT code, r²SCAN single point with band energies (8 atoms, 147 k-points, bands at 4 k-points): 7 s on 4 vCPUs (AMD EPYC).", "Our DFT code, r²SCAN DFPT permittivity and Born charges with their ground state (8 atoms, 75 k-points): 5.6 min on 4 vCPUs (AMD EPYC).", "Our DFT code, r²SCAN DFPT Γ-point phonons with their ground state (8 atoms, 75 k-points): 5.6 min on 16 vCPUs (AMD EPYC).", "pydefect, finite-size charge corrections, 6 runs: 2 s each on 4 vCPUs, summing to 12 s.", "Its runs, timed or not, include those on the perfect crystal, and the semilocal search for the defect's structures."]}}